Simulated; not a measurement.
{"formula": "LaPdAu2", "space_group": "Pmmn", "property": "electric field gradients and quadrupole couplings", "method": {"name": "r²SCAN", "program": "our DFT code", "known_error": "These runs use's own PAW data, which differ from the ground state's."}, "notes": ["The gradients are for atoms at rest. Vzz is the tensor's principal value of largest size. A coupling is the size of eQVzz/h, for the isotope's tabulated quadrupole moment Q (Stone, IAEA, INDC(NDS)-0833, 2021).", "Spin–orbit coupling is left out, which can move the gradients at and beside Au. In our tests it moved some heavy elements' by next to nothing, and Bi's in Bi₂Se₃ by over half."], "caution": "Some of these results are doubtful; see the notes after them.", "structure": {"origin_choice": 2, "cell": {"a": 5.229, "b": 5.663, "c": 5.642}, "sites": [["La", "2a", 0.25, 0.25, 0.1522], ["Pd", "2b", 0.25, 0.75, 0.2082], ["Au", "4e", 0.25, 0.5006, 0.6625]], "relaxed_in": "r²SCAN", "starting_structure": "a calculated one from the Alexandria database"}, "values": {"sites": {"La": {"Vzz_1e21_V_per_m2": 9.39, "asymmetry": 0.13, "isotope": "139La", "quadrupole_coupling_size_MHz": 46.8, "highest_NQR_line_MHz": 10.0}, "Pd": {"Vzz_1e21_V_per_m2": 17.5, "asymmetry": 0.01, "isotope": "105Pd", "quadrupole_coupling_size_MHz": 280, "highest_NQR_line_MHz": 83.9}, "Au": {"Vzz_1e21_V_per_m2": -17.5, "asymmetry": 0.29, "Vzz_axis": "towards a neighbouring Au", "isotope": "197Au", "quadrupole_coupling_size_MHz": 231, "highest_NQR_line_MHz": 117}}}, "ground_state": {"method": "r²SCAN", "program": "our DFT code", "energy_above_hull_meV_per_atom": 69, "magnetic_order": "none"}, "notes_on_the_results": {"notes": ["By Löwdin's projections in our DFT code, Au's d orbitals hold 9.64 electrons, and dxy + dx²−y² − (dxz + dyz)/2 − dz² is +0.02, with z along the axis of Vzz. These counts move charge from anions to cations, so they compare only between sites with like neighbours, and to about 0.03 electron. A positive imbalance makes Vzz more positive, but uneven p orbitals, which aren't counted, often outweigh it.", "The gradient at Pd is what is left of large parts that cancel. In our repeats of gradients over 0.3 × 10²¹ V/m² that passed our other checks, our DFT code's and VASP's sizes differed by over a quarter at 3 of 36 sites of Pd.", "The gradient at Au is less sure than the known error says. Those of linear gold(I) were 11 to 38% too small, and those of square-planar gold(III) up to 1.9 mm/s off, most of all where the measured one is near zero.", "At La and Pd, a coarser mesh of k-points may change the gradient by up to a quarter, or by 0.04 × 10²¹ V/m² where it is small.", "The remaining notes are on the crystal's structure and ground state.", "The crystal lies 69 meV per atom above another structure of this formula, one from Alexandria in space group Cmcm."]}, "run_times": {"this_property": ["Our DFT code, r²SCAN single point with electric field gradients (8 atoms, 2,376 k-points): 2.3 min on 4 vCPUs (Intel Xeon).", "Our DFT code, r²SCAN single point with electric field gradients on a coarser k-mesh as a check (8 atoms, 1,134 k-points): 79 s on 4 vCPUs (Intel Xeon).", "Our DFT code, r²SCAN single point (8 atoms, 560 k-points): 34 s on 4 vCPUs (Intel Xeon).", "Together these used 17 vCPU-minutes."]}}